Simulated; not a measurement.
{"formula": "MgAgInGa", "space_group": "R3m", "property": "relaxed structure and formation energy", "method": {"name": "r²SCAN", "program": "dft", "known_error": "On alloys and other crystals with few anions or none in our tests, it missed measured formation enthalpies by 0.05 eV per atom and volumes by 1.5% on average. Its competing phases and elements may have used any of our builds. Put on one zero, their energies agreed within 0.13 meV per atom in nine of ten, but about one magnetic run in fifty ended in another state."}, "notes": ["A learned potential took the relaxation's first steps, and DFT finished it. No distortion of lower symmetry was looked for, except any that an order of spins or orbitals brings, so the crystal may be unstable against one.", "The hull is built from a list of measured and predicted phases of these elements, in the same method. Most of those were relaxed by a learned potential and then loosely by DFT, which in a few left the potential's cell as it was.", "In our tests the cohesive energies of 22 transition metals missed by 0.4 eV per atom on average, and a compound carries its elements' errors in proportion.", "The states at the Fermi level are averaged over about 0.1 eV.", "Our list of phases has no other structure of this formula, so none was compared."], "values": {"formation_energy_eV_per_atom": -0.087, "energy_above_hull_meV_per_atom": 53, "cohesive_energy_eV_per_atom": 2.54, "band_gap_eV": 0.0, "states_at_fermi_level_per_eV_per_atom": 0.26, "unenhanced_sommerfeld_coefficient_mJ_per_K2_per_mol_of_atoms": 0.61, "density_g_per_cm3": 6.29, "volume_Å3_per_atom": 20.9, "magnetic_order": "none", "dimensions_of_bonding": 3, "is_polar": true, "nearest_neighbours_Å": {"Ag–Ga": 2.69, "Mg–Ag": 2.84, "Ag–In": 2.85}, "neighbours": {"Mg": "3 Ag at 2.84 Å, 4 Ga (1 at 2.93 and 3 at 3.18 Å) and 4 In (1 at 3.06 and 3 at 3.11 Å)", "Ag": "3 Ga at 2.69 Å, 3 Mg at 2.84 Å and 4 In (1 at 2.85 and 3 at 3.23 Å)", "In": "4 Ag (1 at 2.85 and 3 at 3.23 Å), 3 Ga at 2.87 Å and 4 Mg (1 at 3.06 and 3 at 3.11 Å)", "Ga": "3 Ag at 2.69 Å, 3 In at 2.87 Å and 4 Mg (1 at 2.93 and 3 at 3.18 Å)"}, "lowest_mixture_of_other_formulas": [{"formula": "MgAg2In", "space_group": "Fm-3m", "share_of_atoms": 0.429, "formation_energy_eV_per_atom": -0.159, "structure_is_from": "the Materials Project"}, {"formula": "Mg2Ga5", "space_group": "I4/mmm", "share_of_atoms": 0.25, "formation_energy_eV_per_atom": -0.137, "structure_is_from": "the Materials Project"}, {"formula": "MgInGa", "space_group": "F-43m", "share_of_atoms": 0.214, "formation_energy_eV_per_atom": -0.144, "structure_is_from": "Alexandria"}, {"formula": "AgIn2", "space_group": "Fm-3m", "share_of_atoms": 0.107, "formation_energy_eV_per_atom": -0.066, "structure_is_by_analogy": true}], "energy_above_that_mixture_meV_per_atom": 53}, "structure": {"cell": {"a": 4.499, "c": 14.304}, "sites": [["Mg", "3a", 0, 0, 0], ["Ag", "3a", 0, 0, 0.4136], ["In", "3a", 0, 0, 0.2143], ["Ga", "3a", 0, 0, 0.7951]], "relaxed_in": "r²SCAN", "before_relaxation": {"source": "a calculated one from the Alexandria database", "space_group": "Cm", "cell": {"a": 7.996, "b": 4.478, "c": 5.588, "beta": 119.78}, "sites": [["Mg", "2a", 0, 0, 0], ["Ag", "2a", 0.4113, 0, 0.2446], ["In", "2a", 0.2094, 0, 0.6474], ["Ga", "2a", 0.7877, 0, 0.3786]]}}, "notes_on_the_results": {"notes": ["The crystal's relaxation began in space group Cm with 4 atoms in the primitive cell, and ended within 0.03 Å of the higher symmetry of space group R3m.", "The formation energy is relative to hcp Mg, fcc Ag, tetragonal In and α-Ga.", "The AgIn₂ in the mixture lies 19 meV per atom below a measured form, which is in space group I4/mcm (COD 1509415).", "No moments survive from a start with parallel spins."]}, "run_times": {"relaxation_and_ground_state": ["The learned potential PET-MAD, first guess at the structure, which DFT may not use (4 atoms): 11 s on 4 vCPUs (Intel Xeon).", "r²SCAN single point, 3 runs (4 atoms): from 8 s (100 k-points, spin-polarised) to 14 s (400 k-points, spin-polarised, light settings) on 4 vCPUs (AMD EPYC), summing to 30 s.", "r²SCAN relaxation, 2 runs (4 atoms, 6 steps): 12 s (480 k-points) and 38 s (2,560 k-points) on 16 vCPUs (AMD EPYC).", "r²SCAN single point with band energies (4 atoms, 525 k-points, bands at 690 k-points): 11 s on 16 vCPUs (AMD EPYC).", "Together these used 19 vCPU-minutes."]}}